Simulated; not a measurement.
{"formula": "USn2Cl8", "space_group": "C2/m", "property": "electric field gradients and quadrupole couplings", "method": {"name": "r²SCAN+rVV10", "program": "dft", "known_error": "In our tests on 74 crystals, none a known magnet or with a U, 83 quadrupole couplings lay typically 10% from the measured ones, but small ones can be far off, and in four salts with nearly degenerate d orbitals Fe's Mössbauer splittings were mostly 1.6 to 3 times too large."}, "notes": ["The gradients are for atoms at rest. Vzz is the tensor's principal value of largest size. A coupling is the size of eQVzz/h, for the isotope's tabulated quadrupole moment Q (Stone, IAEA, INDC(NDS)-0833, 2021). A site's number counts its element's sites in the structure's order.", "Spin–orbit coupling is left out, which can move the gradients at and beside U and Sn. In our tests it moved some heavy elements' by next to nothing, and Bi's in Bi₂Se₃ by over half.", "The gradients are those of the magnetic state, whose order, uneven filling of the orbitals or slight distortion can give a site a gradient or an asymmetry that the structure's symmetry forbids. Where it makes a site's atoms differ, the largest is given. An NQR line leaves out the hyperfine field of that order, which would split it.", "The remaining notes are on the crystal's structure and ground state.", "A partly filled 5f shell has several states in r²SCAN, and a calculation can end in one that is up to 0.1 eV per atom above the lowest, with another gap and another ranking of the magnetic orders. In our tests against measurement, r²SCAN bound uranium's fluorides and chlorides too strongly, by 0.06 to 0.24 eV per atom, and most at its highest valences.", "The ground state's moments on uranium are the spins alone, without the orbital moments that spin–orbit coupling brings. The real moments on uranium, and their order, may be quite different, or they may vanish.", "r²SCAN puts the filled 5f levels of uranium too high and the empty ones too low, so the real gap may be much wider than r²SCAN's, as it was by 1.5 to 2 eV in our tests of three dioxides.", "With spin–orbit coupling a gap in r²SCAN+rVV10 is usually too narrow, so it needn't be nearer the real one than the gap without.", "r²SCAN+rVV10 can choose the wrong magnetic order, or give one to a crystal that really has none."], "caution": "Some of these results are doubtful; see the notes after them.", "values": {"sites": {"U": {"Vzz_1e21_V_per_m2": null}, "Sn": {"Vzz_1e21_V_per_m2": -10.3, "asymmetry": 0.18}, "Cl1": {"Vzz_1e21_V_per_m2": 7.45, "asymmetry": 0.03, "Vzz_axis": "at 19° to its shortest bond (to U)", "isotope": "35Cl", "quadrupole_coupling_size_MHz": 14.7, "highest_NQR_line_MHz": 7.36}, "Cl2": {"Vzz_1e21_V_per_m2": -10.2, "asymmetry": 0.84, "Vzz_axis": "along b", "isotope": "35Cl", "quadrupole_coupling_size_MHz": 20.1, "highest_NQR_line_MHz": 11.2}, "Cl3": {"Vzz_1e21_V_per_m2": 7.51, "asymmetry": 0.6, "Vzz_axis": "at 30° to its shortest bond (to U)", "isotope": "35Cl", "quadrupole_coupling_size_MHz": 14.8, "highest_NQR_line_MHz": 7.85}}}, "structure": {"cell": {"a": 12.224, "b": 9.285, "c": 6.188, "beta": 108.64}, "sites": [["U", "2a", 0, 0, 0], ["Sn", "4i", 0.3586, 0, 0.7193], ["Cl", "4i", 0.1251, 0, 0.7328], ["Cl", "4i", 0.4062, 0, 0.1574], ["Cl", "8j", 0.1429, 0.1982, 0.2421]], "relaxed_in": "r²SCAN+rVV10", "starting_structure": "a calculated one from the Alexandria database"}, "ground_state": {"method": "r²SCAN+rVV10", "program": "dft", "energy_above_hull_meV_per_atom": 42, "magnetic_order": "antiferromagnetic"}, "notes_on_the_results": {"notes": ["In 10²¹ V/m², Vzz comes out as −11.4 (asymmetry 0.46) at U. That isn't given as a value, since the f shell may be partly filled, and this calculation can't be relied on for which of its orbitals are filled.", "By Löwdin's projections, Cl1's p orbital along the axis of Vzz holds 1.67 electrons, and the two across it 1.83 each on average; Cl2's p orbital along the axis of Vzz holds 1.94 electrons, and the two across it 1.74 each on average; Cl3's p orbital along the axis of Vzz holds 1.68 electrons, and the two across it 1.85 each on average. These counts move charge from anions to cations, so they compare only between sites with like neighbours, and to about 0.03 electron. In our tests such counts followed large changes of a gradient, but not always those of about 10%.", "Where the asymmetry is near 1, Vzz's sign and axis say little."]}, "run_times": {"this_property": ["r²SCAN+rVV10 single point with electric field gradients (22 atoms, 63 k-points, spin-polarised): 2.8 min on 16 vCPUs (Intel Xeon).", "r²SCAN+rVV10 single point (22 atoms, 63 k-points, spin-polarised): 2.4 min on 16 vCPUs (Intel Xeon).", "Together these used 82 vCPU-minutes."]}}